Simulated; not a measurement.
{"formula": "La3Re2O10", "space_group": "C2/m", "property": "band gap", "method": {"name": "HSE06, without phonons or spin–orbit coupling", "program": "dft", "known_error": "We have no test on such magnets, and in our tests on 44 magnetic insulators of 3d metals HSE06 missed the measured gap by 0.7 eV on average."}, "notes": ["Whether the gap is direct is judged in the zone of the magnetic cell, which is twice as large as the crystal's primitive cell and folds its bands.", "Spin–orbit coupling, which is left out, may change this gap.", "An atomic sphere holds only a third to three quarters of a 4d or 5d ion's spin.", "The remaining notes are on the crystal's structure and ground state.", "r²SCAN can choose the wrong magnetic order, or give one to a crystal that really has none."], "caution": "Some of these results are doubtful; see the notes after them.", "values": {"band_gap_eV": 1.26, "gap_type": "indirect", "least_direct_gap_eV": 1.42, "band_gap_with_spin_orbit_eV": null, "sizes_of_the_largest_moments_within_atomic_spheres_μB": {"Re": 0.17}}, "structure": {"cell": {"a": 7.898, "b": 7.853, "c": 7.134, "beta": 115.21}, "sites": [["La", "2a", 0, 0, 0], ["La", "4h", 0, 0.2581, 0.5], ["Re", "4i", 0.3659, 0, 0.8257], ["O", "4i", 0.0963, 0, 0.7195], ["O", "4i", 0.3289, 0, 0.5294], ["O", "4i", 0.354, 0, 0.096], ["O", "8j", 0.1336, 0.2648, 0.2122]], "relaxed_in": "r²SCAN", "starting_structure": "a measured one from the Crystallography Open Database"}, "ground_state": {"method": "r²SCAN", "program": "dft", "energy_above_hull_meV_per_atom": 0, "band_gap_eV": 0.48, "band_gap_with_spin_orbit_eV": 0.45, "magnetic_order": "antiferromagnetic"}, "notes_on_the_results": {"notes": ["HSE06 can hold up moments and open a false gap in a compound of a 4d or 5d metal that is really a metal, as many ruthenates and molybdates are.", "HSE06 with spin–orbit coupling isn't set up here for magnets. The change that the coupling makes in r²SCAN would leave a gap of 1.23 eV, but what it does to this partly filled shell there needn't hold in HSE06."]}, "run_times": {"this_property": ["HSE06 single point with band energies (30 atoms, 18 k-points, bands at 7 k-points, spin-polarised): 78 s on 16 vCPUs (AMD EPYC)."]}}